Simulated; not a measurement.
{"formula": "K4CrNp3S8", "space_group": "R-3m", "property": "band gap", "method": {"name": "HSE06, without phonons or spin–orbit coupling", "program": "dft", "known_error": "We have no test on such magnets, and in our tests on four magnetic dioxides of actinides HSE06 missed the measured gap by 0.3 eV on average."}, "notes": ["Whether the gap is direct is left open, since the calculated cell is nearly 4 copies of a smaller one, whose bands it folds together.", "HSE06 can open a false gap in a magnetic chalcogenide, pnictide or intermetallic compound of V, Cr, Fe, Co or Ni that is really a metal, or make a real gap far too wide: in one of our tests three times the measured one.", "HSE06 with spin–orbit coupling isn't set up here for magnets.", "Spin–orbit coupling, which is left out, splits a partly filled f shell, and may change this gap markedly.", "The remaining notes are on the crystal's structure and ground state.", "A partly filled 5f shell has several states in r²SCAN, and a calculation can end in one that is up to 0.1 eV per atom above the lowest, with another gap and another ranking of the magnetic orders.", "The ground state's moments on neptunium are the spins alone, without the orbital moments that spin–orbit coupling brings. The real moments on neptunium, and their order, may be quite different, or they may vanish.", "r²SCAN puts the filled 5f levels of neptunium too high and the empty ones too low, so the real gap may be much wider than r²SCAN's.", "r²SCAN+rVV10 can choose the wrong magnetic order, or give one to a crystal that really has none."], "caution": "Some of these results are doubtful; see the notes after them.", "values": {"band_gap_eV": 0.56, "gap_type": null, "least_direct_gap_eV": null, "band_gap_with_spin_orbit_eV": null}, "structure": {"cell": {"a": 8.014, "c": 21.855}, "sites": [["K", "3a", 0, 0, 0], ["K", "9e", 0.5, 0, 0], ["Cr", "3b", 0, 0, 0.5], ["Np", "9d", 0.5, 0, 0.5], ["S", "6c", 0, 0, 0.2376], ["S", "18h", 0.1567, 0.8433, 0.5665]], "relaxed_in": "r²SCAN+rVV10", "starting_structure": "a calculated one from the Alexandria database"}, "ground_state": {"method": "r²SCAN+rVV10", "program": "dft", "energy_above_hull_meV_per_atom": 50, "band_gap_eV": 0.06, "band_gap_with_spin_orbit_eV": 0.0, "magnetic_order": "ferromagnetic", "kind_of_order_is_decided_in_this_method": false}, "notes_on_the_results": {"notes": ["HSE06's state is the lower of two that were found with the d or f orbitals filled differently, by 18 meV per atom.", "The remaining notes are on the crystal's structure and ground state.", "The magnetic order is undecided, since the lowest states are too close to rank with confidence.", "The Cr ions lie on a symmetry axis and, by a rough count from the net moment, may have their d level partly filled, and no run started from a Jahn–Teller distortion that alternates from ion to ion. So r²SCAN+rVV10 could have missed a gap that needs such a distortion, or an order of the orbitals or charges."]}, "run_times": {"this_property": ["HSE06 single point with band energies, 3 runs (16 atoms, 25 k-points, spin-polarised): from 6.3 min (bands at 3 k-points) to 10 min (bands at 9 k-points) on 16 vCPUs (Intel Xeon), summing to 26 min.", "PBEsol+U single point, 6 runs (16 atoms, 2×2×2 k-mesh, spin-polarised): 19 s to 5.4 min each on 4 vCPUs (Intel Xeon), summing to 17 min.", "PBEsol+U search for the lowest filling of the orbitals (16 atoms, 2×2×2 k-mesh, spin-polarised, light settings): 14 min on 4 vCPUs (Intel Xeon).", "Together these used 8.9 vCPU-hours."]}}